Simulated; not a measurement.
{"formula": "GaAlN2", "space_group": "Pmc2_1", "property": "point defect", "of": {"defect": "interstitial Al"}, "method": {"name": "r²SCAN supercell at one k-point, searched from several starting structures in PBEsol, corrected for its size, and set against HSE06's band edges", "program": "VASP 6.6.1, with our DFT code for the band edges and the permittivity, and pydefect 0.10.1 for the correction", "known_error": "This sort of defect wasn't checked systematically, but donors' levels deeper than 0.1 eV were 0.4 eV from measured ones on average, and anion vacancies' 0.6 eV; formation energies were 0.5 eV off for Schottky and Frenkel pairs, nearly all in halides, and a like calculation of neutral oxygen vacancies was 0.8 eV off."}, "notes": ["Charges from +3 to −1 were calculated, in a supercell of 64 atoms whose images lie 9.8 Å apart. There, at one mean-value k-point, away from Γ, VASP relaxed 37 defect structures with PBEsol, and then, with r²SCAN, the best at each charge that the defect held. A relaxation stops, often at its first step in the second functional, once it is predicted to gain under 4 meV more in the first or 8 meV in the second, and that gain is counted. One that runs out of steps may have up to 50 meV left. The size correction (after Kumagai and Oba) uses a static permittivity of 8.6 to 9.7 by axis.", "The remaining notes are on the crystal's structure and ground state.", "The gap in r²SCAN is typically 20 to 30% too narrow, by our tests."], "structure": {"cell": {"a": 3.145, "b": 5.438, "c": 5.093}, "sites": [["Ga", "2a", 0, 0.1683, 0], ["Al", "2b", 0.5, 0.3342, 0.4995], ["N", "2a", 0, 0.1734, 0.385], ["N", "2b", 0.5, 0.3404, 0.8712]], "relaxed_in": "r²SCAN", "starting_structure": "an ordered model of a disordered alloy, made by putting other elements into a structure from the Materials Project or the Crystallography Open Database and relaxing it with the learned potential PET-OMat"}, "values": {"host_band_gap_eV": 4.38, "stable_charges": null, "transition_levels": [{"charges": "+3/+1", "above_valence_band_eV": 2.56, "below_conduction_band_eV": 1.81}, {"charges": "+1/0", "above_valence_band_eV": null, "below_conduction_band_eV": null}, {"charges": "0/-1", "above_valence_band_eV": null, "below_conduction_band_eV": null}], "formation_energy_with_fermi_level_at_valence_band_top_eV": {"+3": -0.07, "+2": 2.72, "+1": 5.06, "0": null, "-1": 12.95}, "formation_energy_with_fermi_level_in_mid_gap_eV": 6.5, "growth_for_these_energies": {"favours_the_defect": "most", "chemical_potentials_from_elements_at_0_K_eV": {"Al": -1.96}, "in_equilibrium_with": ["elemental Ga", "solid AlN from the Materials Project"]}, "opposite_growth": {"chemical_potentials_from_elements_at_0_K_eV": {"Al": -2.23}, "in_equilibrium_with": ["N₂ gas at 1000 K and 1 bar", "solid GaN from the Materials Project"], "adds_to_formation_energy_eV": 0.28}, "unpaired_electrons": {"+3": 0, "+1": 0, "0": null, "-1": 0}}, "ground_state": {"method": "r²SCAN", "program": "our DFT code", "energy_above_hull_meV_per_atom": 3, "magnetic_order": "none"}, "notes_on_the_results": {"notes": ["Aligned by the mean electrostatic potential, HSE06's valence-band top lies 0.62 eV below r²SCAN's, and its conduction-band bottom 0.20 eV above r²SCAN's, whose gap is 3.57 eV with the supercell's settings. Unless it is said below, a deep level stays put while those edges move, so its depth changes by that edge's shift.", "The level (+3/+1) takes more than one electron at once (negative U), and there the charge +2 lies 0.22 eV higher.", "At a charge of +3, it has 6 N at 1.92 to 2.29 Å, 2 Al at 2.32 Å and 1 Ga at 2.33 Å. At a charge of +1, it has 4 N at 1.84 to 1.97 Å, and one Ga atom has moved 2.1 Å away from it. At a charge of 0, with one unpaired electron and 39% of the atoms' spin on one Ga, it has 4 N at 1.86 to 1.93 Å, and one Ga atom has moved 2.3 Å away from it. At a charge of −1, it has 4 N at 1.86 to 1.92 Å, and one Ga atom has moved 2.3 Å away from it.", "These energies put the crystal 3 meV per atom above its competing phases of other formulas, which is within the functional's error, so it is taken as level with them, which narrows the chemical potentials' range or fixes them. From its element at 0 K, whatever else that would form, it costs 1.96 eV less.", "At a charge of +1 the defect can capture a hole from the valence-band top, which frees 2.34 eV. Its luminescence isn't settled, since the defect has no clear centre, which the size correction needs for a change of charge with the atoms held, so these numbers are only for information. The atoms then move, and give 0.70 eV to phonons, so the emission peaks at 1.64 eV. Of that relaxation, 0.06 eV is the correction for the cell's size, mostly for the ions' polarisation beyond it. The motion and its forces are only those within the cell. By the forces that set off that motion, the phonons' mean energy is 63 meV. That makes the band 0.49 eV wide at half its height in the cold, and 0.54 eV at 300 K. The classical barrier to capture and the Huang–Rhys factor are too sensitive to the small forces that were left on the initial structure to be given. Any error in HSE06's gap passes into these energies. This capture is at the level (+2/+1), 2.34 eV above the valence-band top and 2.04 eV below the conduction-band bottom. That isn't among the levels above, since the state at a charge of +2 misses being stable by 0.22 eV where it comes nearest. In that state, with one unpaired electron and 38% of the atoms' spin on one Ga, it has 4 N at 1.85 to 1.98 Å, and one Ga atom has moved 2.2 Å away from it. Stiff modes rule the phonons' mean energy, so a Huang–Rhys factor made from it would be a lower bound. In our tests in GaN, this method's emission peaks were 0.15 to 0.9 eV too low.", "At charges of +3, +1 and −1, 13 of the structures began with this Al exchanged with a nearby Ga. Low-lying results were relaxed at neighbouring charges too. The promising ones were relaxed with r²SCAN too, and were to count only where they lay over 0.05 eV below the best other structure. In VASP's runs with r²SCAN, those led to a lower structure than the rest of the search did, by 0.36 eV at +2, 1.08 eV at +1, 1.45 eV at 0 and 1.88 eV at −1. At +2, +1, 0 and −1 this Al has taken the place of one Ga, and lies 0.26 to 0.31 Å from that site. So the defect is there really Al on Ga's site, with an interstitial Ga 2.41 to 2.56 Å away. At +1 that Ga has 3 N at 1.89 to 2.14 Å and 1 Ga at 2.27 Å. No barrier between the forms was calculated, so a higher one may persist, with other levels. Not every stable charge has that form, and a level between two forms holds only in equilibrium, since the atoms have to change places. Once this Al has the site of one Ga, and that atom lies about 3.4 Å away or more, the two are taken as separate defects, and aren't counted here. Those may together cost less.", "Where this defect's charge is +2, an atom has left its site, or a carrier lies some way off, so the defect has no clear centre. The size correction's point charge is then put at whichever of several places, among the defect's parts, makes the correction largest. One point charge describes so extended a defect only roughly, so that energy and its levels are less sure.", "N₂ is taken as no richer than at 1000 K and 1 bar, and all else is at 0 K. With the Fermi level near enough to the valence-band top its energy is below zero, so it would form until it had pushed the Fermi level back.", "The size correction reaches 2.8 eV, so the energy at a charge of +3 is less sure. The charge 0 is stable by only 0.11 eV, which is within this method's error, so it may not be stable at all. Each charge's spin was chosen in PBEsol, at a k-point that splits degenerate levels, so a higher one may be the true one. Only its likeliest places were calculated, so a lower one may have been missed. Only the nearest neighbours are listed, so longer bonds may be left out. HSE06 often makes so wide a gap too narrow, by a few tenths of an eV or, in the widest, by over 2 eV, so levels may lie further from one edge or both than is given, and one just inside the true gap may be missed. The edges' error also passes into the formation energies of charged states, and of those with a shallow or localised carrier.", "At some charges this defect may be lower with a carrier that traps itself beside it, since such a trap wasn't sought at every charge. So the values that this is likeliest to change aren't given, and the others are for the structures that were found."]}, "run_times": {"this_property": ["Our DFT code, r²SCAN single point (8 atoms, 108 k-points): 5 s on 4 vCPUs (AMD EPYC).", "Our DFT code, HSE06 single point (8 atoms, 72 k-points): 9 s on 16 vCPUs (AMD EPYC).", "Our DFT code, r²SCAN single point with band energies (8 atoms, 250 k-points, bands at 4 k-points): 7 s on 4 vCPUs (AMD EPYC).", "Our DFT code, r²SCAN DFPT Γ-point phonons, permittivity and Born charges with their ground state (8 atoms, 108 k-points, further k-points of its own for the field's response): 10 s on 16 vCPUs (AMD EPYC).", "pydefect, finite-size charge corrections, 40 runs: 2 to 5 s each on 4 vCPUs, summing to 1.7 min.", "Its runs, timed or not, include those on the perfect crystal, and any on an element, but not those behind its hull of competing phases."]}}